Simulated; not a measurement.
{"formula": "Pd8AlSn2", "space_group": "Immm", "property": "Bader charges", "method": {"name": "r²SCAN, with Bader's analysis of the density", "program": "our DFT code", "known_error": "In our tests on over 100 crystals, our DFT code's and VASP's mean charges of an element differed by 0.01 e in the median, and by about 0.3 e at most, in perchlorates, where our DFT code's match a calculation with all the electrons."}, "notes": ["Sites are numbered by element in the order of the structure's list, and are given only where an element's atoms differ by 0.05 e or more.", "A Bader charge is not an oxidation state: in a salt it's usually smaller, and in an alloy it also counts how the atoms share the space.", "Our own script averages the atoms' charges, and gives any maximum of the density on a bond between two like atoms of a non-metal or metalloid to those atoms.", "Electrons between the atoms, as in an electride, count as an atom's unless the density has a maximum there.", "The values leave out spin–orbit coupling."], "structure": {"cell": {"a": 4.1, "b": 7.33, "c": 11.882}, "sites": [["Pd", "4g", 0, 0.2901, 0], ["Pd", "4i", 0, 0, 0.1437], ["Pd", "8l", 0, 0.2379, 0.341], ["Al", "2b", 0, 0.5, 0.5], ["Sn", "4j", 0.5, 0, 0.3182]], "relaxed_in": "r²SCAN", "starting_structure": "a calculated one from the Alexandria database"}, "values": {"mean_charges_e": {"Pd": -0.42, "Al": 1.73, "Sn": 0.82}, "charges_of_unlike_sites_e": {"Pd1": -0.32, "Pd2": -0.5, "Pd3": -0.43}, "mean_basin_volumes_Å3": {"Pd": 17.5, "Al": 7.5, "Sn": 15.6}}, "ground_state": {"method": "r²SCAN", "program": "our DFT code", "energy_above_hull_meV_per_atom": 58, "magnetic_order": "none"}, "run_times": {"this_property": ["Our DFT code, r²SCAN single point with Bader charges (11 atoms, 540 k-points): 54 s on 4 vCPUs (Intel Xeon)."]}}